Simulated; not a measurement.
{"formula": "NiPt3O6", "space_group": "Cmmm", "property": "band gap and magnetic moments under pressure", "method": {"name": "r²SCAN+U (U = 2.4 eV on Ni), from cells of slightly less and more volume with the shape and atoms relaxed, at 0 K", "program": "dft", "known_error": "In our tests of r²SCAN on nine mostly stiff crystals without moments, the gap's dE/d ln V was on average 1.0 eV from the measured one and its dE/dP 7 meV per GPa, though a soft crystal's error per GPa can be many times that, and those tests say nothing of a magnet's slopes."}, "notes": ["The slopes leave out spin–orbit coupling, which can change them.", "The remaining notes are on the crystal's structure and ground state.", "In our tests on oxides of divalent Mn or Ni, the gap in r²SCAN with a U was mostly too narrow, by up to 1.8 eV.", "r²SCAN+U can choose the wrong magnetic order, or give one to a crystal that really has none."], "caution": "Some of these results are doubtful; see the notes after them.", "structure": {"cell": {"a": 7.145, "b": 9.889, "c": 3.159}, "sites": [["Ni", "2a", 0, 0, 0], ["Pt", "2b", 0.5, 0, 0], ["Pt", "4f", 0.25, 0.25, 0.5], ["O", "4j", 0, 0.147, 0.5], ["O", "8p", 0.2104, 0.3727, 0]], "relaxed_in": "r²SCAN+U (U = 2.4 eV on Ni)", "starting_structure": "a calculated one from the Materials Project"}, "values": {"gap_slope_with_pressure_meV_per_GPa": 3.9, "gap_slope_with_log_volume_eV": -0.87, "least_direct_gap_slope_with_log_volume_eV": -0.52, "log_moment_slope_with_log_volume": 0.02, "hydrostatic_bulk_modulus_GPa": 222}, "ground_state": {"method": "r²SCAN+U", "program": "dft", "energy_above_hull_meV_per_atom": 0, "band_gap_eV": 0.48, "band_gap_with_spin_orbit_eV": 0.4, "magnetic_order": "antiferromagnetic"}, "notes_on_the_results": {"notes": ["With 2% less and more volume (steps of 0.02 in ln V), and the shape and atoms relaxed, in the same magnetic order, the pressure changes by +4.65 and −4.24 GPa, which is a bulk modulus of 222 GPa. Each 1% of volume changes a by 0.34%, b by 0.30% and c by 0.36%.", "The r²SCAN+U gap changes by +16 meV when squeezed and by −19 meV when stretched, so dE/d ln V is −0.87 eV and dE/dP is 3.9 meV per GPa.", "The least direct gap changes by +10 meV when squeezed and by −11 meV when stretched, so its dE/d ln V is −0.52 eV and its dE/dP is 2.4 meV per GPa.", "The integral of the spin density's size, which is 0.20 μB per atom, changes by −0.03% when squeezed and by +0.03% when stretched, so d ln m/d ln V is 0.02.", "A slope of under 1 eV in the volume is within the method's error, so even its sign is unsure."]}, "run_times": {"this_property": ["r²SCAN+U relaxation in a fixed cell, 6 runs (20 atoms, 192 k-points, spin-polarised): from 21 s (1 step) to 44 s (3 steps) on 16 vCPUs (AMD EPYC), summing to 3.2 min.", "r²SCAN+U single point with band energies, 3 runs (20 atoms, 192 k-points, spin-polarised): from 22 s (bands at 37 k-points) to 23 s (bands at 49 k-points) on 16 vCPUs (AMD EPYC), summing to 68 s.", "Together these used 70 vCPU-minutes."]}}